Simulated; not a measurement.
{"formula": "Sr2ScSbO6", "space_group": "I4/m", "property": "refractive index and optical absorption", "method": {"name": "r²SCAN by independent particles, moved to HSE06's gap, without excitons, local fields, phonons or spin–orbit coupling", "program": "dft", "known_error": "In our tests on 54 crystals with direct gaps over 1.2 eV, it missed the refractive index measured below the gap by 3% on average, while Abbe numbers were about a quarter too high, and absorption near the edge was often only half the measured."}, "notes": ["If p, d or f levels of Sb form a band edge, spin–orbit coupling mixes them, which can brighten a weak or forbidden transition, though not one that parity forbids, and can shrink the spread between polarisations.", "Coordinates of k are in the reciprocal axes of the conventional cell.", "The remaining notes are on the crystal's structure and ground state.", "The gap in r²SCAN is typically 20 to 30% too narrow, by our tests."], "values": {"refractive_index_at_long_wavelengths": 1.9, "electronic_permittivity": 3.6, "refractive_index_at_589_nm": 1.93, "refractive_index_at_589_nm_by_polarisation": {"across c": 1.92, "along c": 1.94}, "birefringence_at_long_wavelengths": 0.014, "birefringence_at_589_nm": 0.015, "abbe_number": 47, "onset_of_direct_absorption_at_1_per_μm_eV": 6.54, "onset_above_band_gap_eV": 0.89, "onset_of_direct_absorption_at_10_per_μm_eV": 6.7, "direct_absorption_at_589_nm_per_μm": 0, "efficiency_of_an_ideal_solar_cell_0.5_μm_thick_by_direct_absorption_percent": 0.0}, "structure": {"cell": {"a": 5.662, "c": 8.126}, "sites": [["Sr", "4d", 0, 0.5, 0.25], ["Sc", "2a", 0, 0, 0], ["Sb", "2b", 0, 0, 0.5], ["O", "4e", 0, 0, 0.2562], ["O", "8h", 0.2138, 0.2997, 0]], "relaxed_in": "r²SCAN", "starting_structure": "a calculated one from the Open Quantum Materials Database"}, "ground_state": {"method": "r²SCAN", "program": "dft", "energy_above_hull_meV_per_atom": 0, "magnetic_order": "none"}, "notes_on_the_results": {"notes": ["Every transition is moved up by 1.16 eV, which makes the least direct gap 5.66 eV, as in HSE06. That is also its band gap, to within 0.02 eV.", "The transition across r²SCAN's least direct gap, at the zone-boundary point k = (0.5, 0.5, 0), is forbidden or nearly so: its Kane energy 2|p|²/m is under 0.01 eV. The first transition at that point whose mean Kane energy is 1 eV or more lies 0.99 eV higher.", "Direct absorption that is under 1 per μm, but can still matter in a thick piece, begins at the least direct gap of 5.66 eV.", "Some polarisation reaches 1 per μm at 6.51 eV, and at 6.62 eV all of them do, a spread of 0.11 eV. By axis, it is first reached at 6.51 eV across c and 6.62 eV along c.", "Up to 13 eV, the mean ε₂, smoothed by 0.1 eV, has peaks of 6.0 at 7.3 eV and 6.3 at 10.5 eV.", "The onsets share the error of HSE06's gap. In our tests on crystals other than halides to which it gave 4 to 6 eV, HSE06 missed 14 measured band gaps by 0.4 eV on average, nearly always too narrow, and 28 edges of absorption by as much, either way."]}, "run_times": {"this_property": ["HSE06 single point with band energies (10 atoms, 4×4×4 k-mesh, bands at 2 k-points): 10 s on 16 vCPUs (AMD EPYC).", "r²SCAN single point with independent-particle optics (10 atoms, 5×5×5 k-mesh, 86 bands, k·p interpolation between the k-points): 35 s on 4 vCPUs (AMD EPYC).", "r²SCAN single point with independent-particle optics (10 atoms, 5×5×5 k-mesh, 1 k-point for the optics, 33 empty bands): 9 s on 4 vCPUs (AMD EPYC).", "Together these used 5.6 vCPU-minutes."]}}